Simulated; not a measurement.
{"material": "amorphous Zr₅₀Ti₃₆Bi₁₄ oxide", "nominal_atomic_percent": {"Bi": 4.78, "O": 65.87, "Ti": 12.29, "Zr": 17.06}, "how_its_cells_were_made": "The learned potential PET-MAD-S 1.6 cooled 6 melts of about 99 atoms (starting temperature 3800 to 4300 K) at 84 to 94 K/ps, with its pressure corrected to DFT's, to 45% of their starting temperature, and then to 300 K in a few ps. VASP, in r²SCAN+rVV10 without spin, then relaxed each glass's atoms and volume at 0 K. Springs kept the hot anions from pairing. So fast a quench leaves more disorder than a real glass has, and the composition may really crystallise or unmix.", "cell": "Number 6 of 6. One cell's values scatter about the glass's.", "atoms_in_the_cell": {"Bi": 4, "O": 64, "Ti": 12, "Zr": 17}, "structure": {"method": "A learned potential's quench, last relaxed in r²SCAN+rVV10 by our DFT code.", "cubic_cell_side_angstrom": 10.555, "positions_angstrom": {"Bi": [[8.3, 8.07, 1.12], [8.57, 1.9, 1.16], [6.37, 8.79, 8.54], [8.72, 8.93, 5.98]], "O": [[0.63, 10.44, 7.72], [1.83, 6.29, 2.55], [8.95, 0.89, 3.23], [6.97, 7.58, 6.13], [9.86, 8.66, 3.01], [4.74, 10.41, 2.94], [0.65, 6.81, 0.27], [9.44, 9.34, 9.73], [2.58, 4.45, 7.3], [3.18, 6.59, 0.08], [5.88, 0.2, 9.67], [4.96, 0.64, 5.27], [1.32, 5.82, 5.21], [5.51, 5.96, 9.64], [4.96, 3.58, 6.08], [0.02, 0.62, 1.1], [6.76, 0.73, 1.72], [1.31, 4.14, 9.72], [8.38, 3.76, 7.98], [8.4, 6.57, 10.12], [1.74, 9.78, 2.21], [3.04, 6.84, 7.51], [9.18, 3.94, 10.4], [4.26, 8.34, 4.58], [5.56, 3.07, 3.12], [8.77, 7.47, 7.67], [3.28, 4.38, 4.07], [5.96, 1.97, 7.66], [9.09, 4.16, 5.44], [9.4, 5.95, 2.44], [7.54, 10.28, 7.31], [0.79, 7.67, 7.35], [1.49, 1.55, 9.82], [3.24, 10.13, 0.25], [6.67, 4.88, 1.26], [7.09, 9.37, 4.22], [9.54, 1.38, 6.03], [0.79, 0.03, 4.45], [2.71, 2.25, 5.57], [0.79, 2.71, 7.6], [0.46, 2.67, 4.37], [3.5, 1.44, 8.13], [10.33, 5.38, 7.94], [6.23, 8.39, 0.36], [4.08, 8.24, 1.72], [4.13, 3.68, 9.0], [1.78, 8.15, 4.29], [9.34, 1.57, 8.98], [8.43, 3.39, 2.83], [1.71, 3.26, 1.85], [7.35, 2.0, 5.19], [2.61, 10.2, 6.13], [4.82, 6.1, 3.15], [4.35, 9.04, 8.18], [1.42, 8.93, 9.55], [6.39, 2.98, 10.24], [2.74, 1.36, 3.15], [7.0, 7.07, 2.49], [6.95, 5.34, 4.47], [4.25, 1.84, 0.64], [6.59, 5.32, 7.61], [9.28, 6.86, 5.11], [4.69, 6.0, 5.63], [4.01, 4.55, 1.17]], "Ti": [[2.37, 3.02, 8.62], [2.13, 2.97, 3.72], [9.1, 2.64, 4.54], [4.34, 1.82, 6.4], [5.1, 1.82, 9.27], [10.46, 10.35, 2.92], [1.4, 5.87, 7.01], [7.82, 5.19, 2.77], [5.27, 3.31, 1.32], [10.05, 3.58, 8.86], [5.14, 4.42, 4.48], [0.05, 0.25, 9.4]], "Zr": [[3.12, 6.58, 4.27], [7.3, 4.86, 9.62], [1.92, 5.11, 0.84], [2.47, 8.93, 7.71], [6.48, 0.65, 3.81], [2.98, 9.91, 4.12], [4.5, 5.33, 7.71], [2.2, 1.12, 1.13], [8.29, 5.7, 6.54], [6.07, 7.49, 4.36], [7.94, 1.68, 7.24], [1.03, 1.2, 6.15], [10.23, 7.52, 9.1], [5.05, 6.54, 1.05], [0.13, 6.93, 3.74], [2.22, 8.28, 0.77], [5.11, 10.06, 1.01]]}}, "density": {"method": "The volume that VASP's r²SCAN+rVV10 gave after the learned potential's quench.", "known_error": "It was 4% from the measured density (root mean square) in 45 oxide glasses and dense films.", "g_per_cm3": 5.63}, "thermal_conductivity": {"method": "Calculated by the harmonic theory of Allen and Feldman, in r²SCAN+rVV10 without spin, by our plane-wave PAW DFT code. That relaxed the cell's atoms again at its volume, to 0.003 eV/Å, and found its force constants by perturbation theory, at 500 eV and Γ. They were interpolated to 4×4×4 wavevectors, with the long-ranged forces of the Born charges. A mode's diffusivity sums its couplings to the others by the heat flux, and we gave that sum's delta function a Gaussian's standard deviation of 1.2 meV, which is four spacings of the lower half of the modes. The modes have Bose–Einstein statistics, and the structure is frozen at every temperature. Anharmonicity, the long free paths of sound waves, any electrons' heat and a film's interfaces are left out.", "known_error": "It usually reads low, and it failed its check on films. For about 55 bulk oxide glasses at room temperature, it gave a median 0.8 of the measured value, and 0.65 to 1.1 for eight in ten. About a quarter of those were measured as diffusivities, which we multiplied by our own heat capacities. For 19 oxide and nitride films the median was 0.8 too, but that range was 0.5 to 1.6, and it predicted the changes between one laboratory's films no better than assuming none. In–Zn and In–Ga–Zn oxides read 0.45 to 0.75, and no oxide of Hf or Zr could be checked. Other temperatures are nearly unchecked, and the cold values can be much lower still, as Si₃N₄'s was at 100 K.", "at_300_k_w_per_m_k": 1.01, "along_x_y_and_z_at_300_k_w_per_m_k": [1.06, 1.01, 0.966], "by_temperature_w_per_m_k": {"100 K": 0.448, "150 K": 0.664, "200 K": 0.822, "250 K": 0.935, "300 K": 1.01, "400 K": 1.11, "500 K": 1.17, "600 K": 1.2}}, "dielectric_response": {"method": "Perturbation theory in r²SCAN+rVV10 by our DFT code, on a shifted 2×2×2 mesh, with the ions' part from the harmonic modes at Γ. One soft mode can dominate that part in a cell.", "known_error": "These weren't themselves checked against measurements. In 356 oxide cells both constants were a median 2% above those of a method in VASP, whose static constant erred by about 25% against measured oxides. That one was 1.6 to 1.8 times too high for five of nine films with much La or Zr, and only 0.4 to 0.6 of the four highest measured constants, those of Nb₂O₅, SrTa₂O₆, LaLuO₃ and a bismuth borate.", "electronic_dielectric_constant": 5.28, "static_dielectric_constant": 26.5, "mean_born_charges_e": {"Bi": 4.5, "O": -2.66, "Ti": 5.02, "Zr": 5.4}}, "run_times": ["r²SCAN+rVV10 relaxation, perturbation theory with a field and Allen–Feldman sums in our DFT code (97 atoms): 529 s on 16 vCPUs (AMD EPYC)."]}